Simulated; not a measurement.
{"formula": "CaPdAu2", "space_group": "R-3m", "property": "electric field gradients and quadrupole couplings", "method": {"name": "r²SCAN", "program": "our DFT code", "known_error": "These runs use's own PAW data, which differ from the ground state's."}, "notes": ["The gradients are for atoms at rest. Vzz is the tensor's principal value of largest size. A coupling is the size of eQVzz/h, for the isotope's tabulated quadrupole moment Q (Stone, IAEA, INDC(NDS)-0833, 2021). A site's number counts its element's sites in the structure's order.", "Spin–orbit coupling is left out, which can move the gradients at and beside Au. In our tests it moved some heavy elements' by next to nothing, and Bi's in Bi₂Se₃ by over half."], "caution": "Some of these results are doubtful; see the notes after them.", "structure": {"cell": {"a": 5.529, "c": 27.11}, "sites": [["Ca", "3a", 0, 0, 0], ["Ca", "6c", 0, 0, 0.1414], ["Pd", "3b", 0, 0, 0.5], ["Pd", "6c", 0, 0, 0.3331], ["Au", "18h", 0.1652, 0.8348, 0.2491]], "relaxed_in": "r²SCAN", "starting_structure": "a calculated one from the Alexandria database"}, "values": {"sites": {"Ca1": {"Vzz_1e21_V_per_m2": 3.17, "asymmetry": 0.0, "isotope": "43Ca", "quadrupole_coupling_size_MHz": 3.13, "highest_NQR_line_MHz": 0.67}, "Ca2": {"Vzz_1e21_V_per_m2": 0.36, "asymmetry": 0.0, "isotope": "43Ca", "quadrupole_coupling_size_MHz": 0.356, "highest_NQR_line_MHz": 0.076}, "Pd1": {"Vzz_1e21_V_per_m2": -9.0, "asymmetry": 0.0, "isotope": "105Pd", "quadrupole_coupling_size_MHz": 144, "highest_NQR_line_MHz": 43.1}, "Pd2": {"Vzz_1e21_V_per_m2": -4.52, "asymmetry": 0.0, "isotope": "105Pd", "quadrupole_coupling_size_MHz": 72.1, "highest_NQR_line_MHz": 21.6}, "Au": {"Vzz_1e21_V_per_m2": -25.1, "asymmetry": 0.65, "Vzz_axis": "at 33° to its shortest bond (to Au)", "isotope": "197Au", "quadrupole_coupling_size_MHz": 332, "highest_NQR_line_MHz": 177}}}, "ground_state": {"method": "r²SCAN", "program": "our DFT code", "energy_above_hull_meV_per_atom": 27, "magnetic_order": "none"}, "notes_on_the_results": {"notes": ["By Löwdin's projections in our DFT code, Au's d orbitals hold 9.69 electrons, and dxy + dx²−y² − (dxz + dyz)/2 − dz² is +0.03, with z along the axis of Vzz. These counts move charge from anions to cations, so they compare only between sites with like neighbours, and to about 0.03 electron. A positive imbalance makes Vzz more positive, but uneven p orbitals, which aren't counted, often outweigh it.", "The gradient at Pd1 and Pd2 is what is left of large parts that cancel. In our repeats of gradients over 0.3 × 10²¹ V/m² that passed our other checks, our DFT code's and VASP's sizes differed by over a quarter at 3 of 36 sites of Pd.", "The gradient at Au is less sure than the known error says. Those of linear gold(I) were 11 to 38% too small, and those of square-planar gold(III) up to 1.9 mm/s off, most of all where the measured one is near zero.", "At Ca1, Ca2, Pd1 and Pd2, a coarser mesh of k-points may change the gradient by up to a quarter, or by 0.04 × 10²¹ V/m² where it is small."]}, "run_times": {"this_property": ["Our DFT code, r²SCAN single point with electric field gradients (12 atoms, 864 k-points): 2.8 min on 4 vCPUs (Intel Xeon).", "Our DFT code, r²SCAN single point with electric field gradients on a coarser k-mesh as a check (12 atoms, 392 k-points): 40 s on 4 vCPUs (Intel Xeon).", "Our DFT code, r²SCAN single point (12 atoms, 392 k-points): 27 s on 4 vCPUs (AMD EPYC).", "Together these used 16 vCPU-minutes."]}}